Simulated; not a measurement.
{"formula": "CaAl4Se7", "space_group": "Pmn2_1", "property": "electric field gradients and quadrupole couplings", "method": {"name": "r²SCAN+rVV10", "program": "dft", "known_error": "In our tests on 74 crystals, 83 quadrupole couplings of various elements lay typically 10% from the measured ones, and within 25% four times in five, though small ones can be far off."}, "notes": ["The gradients are for atoms at rest. Vzz is the tensor's principal value of largest size. A coupling is the size of eQVzz/h, for the isotope's tabulated quadrupole moment Q (Stone, IAEA, INDC(NDS)-0833, 2021). A site's number counts its element's sites in the structure's order.", "The remaining notes are on the crystal's structure and ground state.", "The gap in r²SCAN+rVV10 is typically 20 to 30% too narrow, by our tests."], "caution": "Some of these results are doubtful; see the notes after them.", "structure": {"cell": {"a": 15.661, "b": 6.493, "c": 6.316}, "sites": [["Ca", "2a", 0, 0.077, 0], ["Al", "4b", 0.1207, 0.65, 0.2212], ["Al", "4b", 0.2493, 0.8356, 0.7324], ["Se", "2a", 0, 0.8183, 0.3696], ["Se", "4b", 0.1148, 0.7178, 0.8514], ["Se", "4b", 0.1159, 0.2997, 0.3249], ["Se", "4b", 0.2519, 0.8071, 0.3462]], "relaxed_in": "r²SCAN+rVV10", "starting_structure": "a calculated one from the Alexandria database"}, "values": {"sites": {"Ca": {"Vzz_1e21_V_per_m2": -1.76, "asymmetry": 0.64, "isotope": "43Ca", "quadrupole_coupling_size_MHz": 1.74, "highest_NQR_line_MHz": 0.357}, "Al1": {"Vzz_1e21_V_per_m2": 1.21, "asymmetry": 0.62, "Vzz_axis": "at 74° to its shortest bond (to Se)", "isotope": "27Al", "quadrupole_coupling_size_MHz": 4.3, "highest_NQR_line_MHz": 1.21}, "Al2": {"Vzz_1e21_V_per_m2": -2.07, "asymmetry": 0.05, "Vzz_axis": "at 27° to its shortest bond (to Se)", "isotope": "27Al", "quadrupole_coupling_size_MHz": 7.34, "highest_NQR_line_MHz": 2.2}, "Se1": {"Vzz_1e21_V_per_m2": -15.5, "asymmetry": 0.82}, "Se2": {"Vzz_1e21_V_per_m2": 13.6, "asymmetry": 0.93}, "Se3": {"Vzz_1e21_V_per_m2": -14.2, "asymmetry": 0.63}, "Se4": {"Vzz_1e21_V_per_m2": -13.1, "asymmetry": 0.09}}}, "ground_state": {"method": "r²SCAN+rVV10", "program": "dft", "energy_above_hull_meV_per_atom": 60, "magnetic_order": "none"}, "notes_on_the_results": {"notes": ["By Löwdin's projections, Al1's p orbital along the axis of Vzz holds 0.54 electrons, and the two across it 0.57 each on average; Al2's p orbital along the axis of Vzz holds 0.60 electrons, and the two across it 0.53 each on average. These counts move charge from anions to cations, so they compare only between sites with like neighbours, and to about 0.03 electron. In our tests an imbalance of under 0.2 electron followed the gradient poorly.", "Where the asymmetry is near 1, Vzz's sign and axis say little."]}, "run_times": {"this_property": ["r²SCAN+rVV10 single point with electric field gradients (24 atoms, 60 k-points): 23 s on 16 vCPUs (AMD EPYC).", "r²SCAN+rVV10 single point (24 atoms, 60 k-points): 37 s on 16 vCPUs (AMD EPYC).", "Together these used 16 vCPU-minutes."]}}